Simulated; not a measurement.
{"formula": "SrCa5O6", "space_group": "C2/m", "property": "point defect", "of": {"defect": "La on Sr's site"}, "method": {"name": "HSE06 supercell at one k-point, with the atoms held where r²SCAN left them after a search in PBEsol, and corrected for its size", "program": "VASP 6.6.1, with our DFT code for the band gap and the permittivities, and pydefect 0.10.1 for the correction", "known_error": "Twenty donors' levels were 0.13 eV from measured ones on average, but the eight deeper than 0.1 eV were 0.3 off and the worst 1.2."}, "notes": ["Charges from +1 to −1 were calculated, in a supercell of 60 atoms whose images lie 9.7 Å apart. There, at one mean-value k-point, away from Γ, VASP relaxed ten defect structures with PBEsol, and then, with r²SCAN, the best at each charge that the defect held. A relaxation stops, often at its first step in the second functional, once it is predicted to gain under 4 meV more in the first or 8 meV in the second, and that gain is counted. One that runs out of steps may have up to 50 meV left. The size correction (after Kumagai and Oba) uses a static permittivity of 15.3 to 15.6 by axis.", "Only the nearest neighbours are listed, so longer bonds may be left out.", "The remaining notes are on the crystal's structure and ground state.", "The gap in r²SCAN is typically 20 to 30% too narrow, by our tests."], "caution": "Some of these results are doubtful; see the notes after them.", "structure": {"cell": {"a": 5.954, "b": 10.314, "c": 5.949, "beta": 109.48}, "sites": [["Sr", "2a", 0, 0, 0], ["Ca", "2d", 0, 0.5, 0.5], ["Ca", "4g", 0, 0.3334, 0], ["Ca", "4h", 0, 0.1683, 0.5], ["O", "4i", 0.2582, 0, 0.7435], ["O", "8j", 0.2433, 0.3281, 0.7462]], "relaxed_in": "r²SCAN", "starting_structure": "a calculated one from the Alexandria database"}, "values": {"host_band_gap_eV": 5.19, "stable_charges": [1, 0], "transition_levels": [{"charges": "+1/0", "above_valence_band_eV": null, "below_conduction_band_eV": null}]}, "ground_state": {"method": "r²SCAN", "program": "our DFT code", "energy_above_hull_meV_per_atom": 19, "magnetic_order": "none"}, "notes_on_the_results": {"notes": ["VASP then ran HSE06 on two of the defect's structures and on the perfect cell, with the atoms held. Those are the states that were stable in r²SCAN or might become so, with any other spin that lay lowest in PBEsol but that neither of the two could hold, and the hybrid hasn't tested any other charge. The valence-band top is the perfect cell's highest level, moved by r²SCAN's step from its k-point to the true top, and the gap of 5.2 eV is HSE06's by our DFT code.", "A carrier is widely spread in the hybrid. In so small a cell its exchange with itself and the size correction then make its level too deep, so that isn't settled.", "As the Fermi level rises through the gap, the defect's charge goes from +1 to 0. (+1/0) isn't settled, and came out 5.06 eV above the valence-band top and 0.13 eV below the conduction-band bottom. No negative state was found to be stable in the gap.", "Counting from the valence-band top, the study from r²SCAN's energies, in the same gap, has (+1/0) shallow, about 0.032 eV from the conduction-band bottom by a hydrogen-like model.", "At a charge of +1, it has 6 O at 2.43 Å, where Sr had 6 O at 2.50 Å. At a charge of 0, with one unpaired electron, it has 6 O at 2.43 Å, where Sr had 6 O at 2.50 Å.", "At a charge of 0 a carrier has a wide orbital, which in so small a cell gains up to 0.15 eV too much by exchange with itself, so it may be bound that much less.", "Where La has a partly filled d or f shell, its levels are less sure, since its structures and spins come from semilocal functionals, and a hybrid too can misplace such a shell. At a charge of −1 the extra electrons spread widely from each of the search's usual starting structures that settled in PBEsol, whose conduction band lies too low. So four distorted starting structures were relaxed again at a k-point where that band lies 0.58 eV higher. None gave a settled structure with those electrons localised in the gap. A DX centre isn't ruled out.", "HSE06 often makes so wide a gap too narrow, by a few tenths of an eV or, in the widest, by over 2 eV, so levels may lie further from one edge or both than is given, and one just inside the true gap may be missed."]}, "run_times": {"this_property": ["Our DFT code, r²SCAN single point (12 atoms, 60 k-points): 9 s on 4 vCPUs (AMD EPYC).", "Our DFT code, HSE06 single point with band energies (12 atoms, 36 k-points, bands at 1 k-point): 34 s on 16 vCPUs (AMD EPYC).", "Our DFT code, r²SCAN single point with band energies (12 atoms, 5×5×5 k-mesh, bands at 4 k-points): 13 s on 4 vCPUs (AMD EPYC).", "Our DFT code, r²SCAN DFPT Γ-point phonons, permittivity and Born charges with their ground state (12 atoms, 60 k-points, further k-points of its own for the field's response): 26 s on 16 vCPUs (AMD EPYC).", "pydefect, finite-size charge corrections, 10 runs: 2 to 3 s each on 4 vCPUs (AMD EPYC), summing to 29 s.", "Its runs, timed or not, include those on the perfect crystal, and the semilocal search for the defect's structures."]}}